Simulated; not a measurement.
{"formula": "Cu2MgSiS4", "space_group": "I-42m", "property": "shifts of the vibrations at Γ with pressure", "method": {"name": "harmonic modes at Γ, from force constants by perturbation theory in r²SCAN, in cells with 2% less and more volume, with the shape and atoms relaxed", "program": "The DFT code, with our own scripts for the modes and their slopes", "known_error": "In our tests on 14 insulators without moments, half of 62 measured slopes, all under 10 cm⁻¹ per GPa, were met within 0.4, and nine in ten within 1.1."}, "notes": ["A Grüneisen parameter is −d ln ν/d ln V, and a slope is that times the frequency over the bulk modulus, both at zero pressure and 0 K.", "In our tests, two codes' Grüneisen parameters differed by up to 0.15 for lines above 170 cm⁻¹, and mostly by up to 0.4 for those from 90 to 150, and none under 90 was compared. For a line near 90 cm⁻¹ that pressure softens fast, they were −5.9 and −4.4.", "Polar modes are taken at their transverse frequencies.", "The remaining notes are on the crystal's structure and ground state.", "r²SCAN puts Cu's and Ag's filled d levels too high, so such a compound's gap is typically 0.6 to 1.1 eV too narrow, and can close."], "structure": {"cell": {"a": 5.391, "c": 10.228}, "sites": [["Cu", "4d", 0, 0.5, 0.25], ["Mg", "2a", 0, 0, 0], ["Si", "2b", 0, 0, 0.5], ["S", "8i", 0.2249, 0.2249, 0.3742]], "relaxed_in": "r²SCAN", "starting_structure": "a calculated one from the Open Quantum Materials Database"}, "values": {"highest_mode_slope_cm-1_per_GPa": 6.7, "highest_mode_gruneisen_parameter": 1.09, "least_gruneisen_parameter_of_modes_from_50_cm-1": -1.0, "modes": [{"frequency_cm-1": 87, "symmetry": "B1", "allowed_in": "Raman", "gruneisen_parameter": 0.9, "slope_cm-1_per_GPa": 1.0, "kinetic_energy_and_motion": "Cu 92%"}, {"frequency_cm-1": 90, "symmetry": "E", "allowed_in": "Raman and infrared", "gruneisen_parameter": -1.0, "slope_cm-1_per_GPa": -1.1, "kinetic_energy_and_motion": "Cu 44%, S 33%, Mg 21%"}, {"frequency_cm-1": 116, "symmetry": "E", "allowed_in": "Raman and infrared", "gruneisen_parameter": 1.6, "slope_cm-1_per_GPa": 2.3, "kinetic_energy_and_motion": "Cu 81%"}, {"frequency_cm-1": 152, "symmetry": "B2", "allowed_in": "Raman and infrared", "gruneisen_parameter": 1.0, "slope_cm-1_per_GPa": 1.9, "kinetic_energy_and_motion": "Mg 44%, Cu 31%, S 24%"}, {"frequency_cm-1": 181, "symmetry": "B2", "allowed_in": "Raman and infrared", "gruneisen_parameter": 1.45, "slope_cm-1_per_GPa": 3.2, "kinetic_energy_and_motion": "S 37%, Cu 28%, Si 22%"}, {"frequency_cm-1": 226, "symmetry": "E", "allowed_in": "Raman and infrared", "gruneisen_parameter": 1.9, "slope_cm-1_per_GPa": 5.3, "kinetic_energy_and_motion": "S 56%, Cu 23%"}, {"frequency_cm-1": 282, "symmetry": "A2", "allowed_in": "neither Raman nor infrared", "gruneisen_parameter": 1.78, "slope_cm-1_per_GPa": 6.2, "kinetic_energy_and_motion": "S 100%"}, {"frequency_cm-1": 283, "symmetry": "E", "allowed_in": "Raman and infrared", "gruneisen_parameter": 1.42, "slope_cm-1_per_GPa": 5.0, "kinetic_energy_and_motion": "S 78%"}, {"frequency_cm-1": 294, "symmetry": "A1", "allowed_in": "Raman", "gruneisen_parameter": 1.11, "slope_cm-1_per_GPa": 4.0, "kinetic_energy_and_motion": "S 100%"}, {"frequency_cm-1": 313, "symmetry": "B1", "allowed_in": "Raman", "gruneisen_parameter": 1.68, "slope_cm-1_per_GPa": 6.5, "kinetic_energy_and_motion": "S 92%"}, {"frequency_cm-1": 333, "symmetry": "E", "allowed_in": "Raman and infrared", "gruneisen_parameter": 1.94, "slope_cm-1_per_GPa": 7.9, "kinetic_energy_and_motion": "Mg 57%, S 42%"}, {"frequency_cm-1": 362, "symmetry": "B2", "allowed_in": "Raman and infrared", "gruneisen_parameter": 1.26, "slope_cm-1_per_GPa": 5.6, "kinetic_energy_and_motion": "S 62%, Mg 34%"}, {"frequency_cm-1": 386, "symmetry": "A1", "allowed_in": "Raman", "gruneisen_parameter": 1.15, "slope_cm-1_per_GPa": 5.5, "kinetic_energy_and_motion": "S 100%"}, {"frequency_cm-1": 488, "symmetry": "E", "allowed_in": "Raman and infrared", "gruneisen_parameter": 1.2, "slope_cm-1_per_GPa": 7.2, "kinetic_energy_and_motion": "Si 60%, S 40%; stretches Si–S"}, {"frequency_cm-1": 503, "symmetry": "B2", "allowed_in": "Raman and infrared", "gruneisen_parameter": 1.09, "slope_cm-1_per_GPa": 6.7, "kinetic_energy_and_motion": "Si 64%, S 36%; stretches Si–S"}], "bulk_modulus_GPa": 81, "percent_change_of_axes_for_1_percent_of_volume": {"a": 0.29, "c": 0.43}}, "ground_state": {"method": "r²SCAN", "program": "dft", "energy_above_hull_meV_per_atom": 3, "magnetic_order": "none"}, "notes_on_the_results": {"notes": ["A separate calculation of its harmonic spectrum, by frozen waves, found no imaginary mode at its own wavevectors."]}, "run_times": {"this_property": ["r²SCAN relaxation in a fixed cell, 5 runs (8 atoms, 245 k-points): from 12 s (1 step) to 23 s (3 steps) on 4 vCPUs (AMD EPYC), summing to 88 s.", "r²SCAN DFPT Γ-point phonons with their ground state, 3 runs (8 atoms, 5×5×5 k-mesh): 13 to 25 s each on 16 vCPUs, summing to 56 s.", "Together these used 21 vCPU-minutes."]}}